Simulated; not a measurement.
{"formula": "Cs2SiH6", "space_group": "P-3m1", "property": "spin–orbit splittings at the band edges", "method": {"name": "r²SCAN with spin–orbit coupling", "program": "dft", "known_error": "In our tests on 11 semiconductors with no atom heavier than tellurium, r²SCAN's split-off energies were typically 5% under the measured ones (in Carrier and Wei, arXiv:cond-mat/0403409), while its gaps are usually too narrow, and its spin splittings have had only one test against measurement (Sakano et al., arXiv:1205.3005)."}, "notes": ["The bands, and so the gap, were made self-consistent with spin–orbit coupling, with no atom moved.", "The crystal has an inversion, which with time reversal keeps every level twofold, so no band's spins are split.", "Coordinates of k are in the reciprocal axes of the conventional cell.", "The remaining notes are on the crystal's structure and ground state.", "The gap in r²SCAN is typically 20 to 30% too narrow, by our tests."], "structure": {"cell": {"a": 5.831, "c": 4.907}, "sites": [["Cs", "2d", "1/3", "2/3", 0.2758], ["Si", "1a", 0, 0, 0], ["H", "6i", 0.1314, 0.8686, 0.8145]], "relaxed_in": "r²SCAN", "starting_structure": "a calculated one from the Alexandria database"}, "values": {"r²SCAN_gap_without_the_coupling_eV": 2.77, "r²SCAN_gap_with_the_coupling_eV": 2.77, "valence_top_at": "near k = (0.42, 0, 0.04)", "conduction_bottom_at": "Γ", "valence_spin_splitting_meV": 0, "valence_spin_splitting_coefficient_α_eV_Å": 0, "conduction_spin_splitting_meV": 0, "conduction_spin_splitting_coefficient_α_eV_Å": 0}, "ground_state": {"method": "r²SCAN", "program": "dft", "energy_above_hull_meV_per_atom": 26, "magnetic_order": "none"}, "notes_on_the_results": {"notes": ["Without the coupling, neither edge is a threefold level that lies clear of the other bands, so no split-off energy is given.", "The remaining notes are on the crystal's structure and ground state.", "The crystal lies 26 meV per atom above another structure of this formula, one built by analogy with a form of Cs₂PtH₆, in space group Fm-3m."]}, "run_times": {"this_property": ["r²SCAN+SOC single point with band energies (9 atoms, 80 k-points, with a search for the band edges over many further k-points): 4 s on 16 vCPUs (Intel Xeon)."]}}